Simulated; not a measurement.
{"formula": "Sr2ZnAl3", "space_group": "Pmm2", "property": "orbital make-up of the electronic states", "method": {"name": "r²SCAN, with Löwdin's projections of the states", "program": "our DFT code", "known_error": "In our tests on 61 crystals, our DFT code and VASP agreed within 0.05 eV on a centre and 1 point on a share nine times in ten, but another choice of orbitals often changes a share by 10 to 60% of itself, and typically moves a centre by 0.1 eV, or by 0.3 for an early metal's d and 0.7 for a metal's p."}, "notes": ["Our DFT code projects the states on free atoms' orbitals, made orthogonal by Löwdin's method, and our own script averages over energy, so counts and shares are approximate.", "A shell's centre is the mean energy of the middle 80% of its filled states, over all its element's atoms, and its marks are the means around their 10% and 90% points. Its count includes its share of the bonds, so a formally empty shell has one too.", "In our tests against measurement (in arXiv:1505.05245 and arXiv:2007.11150), r²SCAN put the d states of Zn and Cd 1.6 to 3.2 eV too high.", "Energies are from the Fermi level, and states are counted down to −17 eV. A shell may have gaps between its marks, so its centre is a mean and needn't be a level. Weight in a distant band can pull a mark far out, and the centre too.", "Densities of states are of both spins, and are converged to about 5%, except beside narrow peaks and in dips. Those at the Fermi level are averaged over about 0.1 eV, so beside a steep edge they take in its tail.", "The rest of the states lies in shells that aren't named, such as most elements' outer s, or in no orbital, as between the atoms. Most metals' empty p shells aren't projected on, so their neighbours' counts and shares take in part of that weight.", "The empty d shell of Sr is projected on for the shares, and not for the counts.", "The d shell of Sr is wide enough to take in part of the neighbours' states, so its weight at the Fermi level can be too high."], "caution": "The crystal's structure or ground state is in some doubt; see the notes after the results.", "structure": {"cell": {"a": 4.266, "b": 4.618, "c": 8.023}, "sites": [["Sr", "1a", 0, 0, 0], ["Sr", "1b", 0, 0.5, 0.4915], ["Zn", "1c", 0.5, 0, 0.3275], ["Al", "1c", 0.5, 0, 0.6577], ["Al", "1d", 0.5, 0.5, 0.1661], ["Al", "1d", 0.5, 0.5, 0.8296]], "relaxed_in": "r²SCAN", "starting_structure": "a calculated one from the Alexandria database"}, "values": {"filled_shells": {"Zn 3d": {"electrons_per_atom": 10.0, "centre_eV": -7.28, "lower_mark_eV": -7.4, "upper_mark_eV": -7.2}, "Al 3p": {"electrons_per_atom": 2.8, "centre_eV": -1.83, "lower_mark_eV": -5.0, "upper_mark_eV": -0.4}}, "states_at_the_fermi_level_per_eV_per_atom": 0.46, "mean_states_per_eV_per_atom_in_ranges_from_the_fermi_level": {"−1.5 to 0 eV": 0.59, "−0.3 to 0 eV": 0.5, "0 to 0.3 eV": 0.47, "0 to 1.5 eV": 0.47}, "shares_at_the_fermi_level_percent": {"Al 3p": 52, "Sr 4d": 36, "the rest": 11}, "states_at_the_fermi_level_per_eV_per_atom_of_its_element": {"Sr 4d": 0.5, "Zn 3d": 0.009, "Al 3p": 0.48}}, "ground_state": {"method": "r²SCAN", "program": "our DFT code", "energy_above_hull_meV_per_atom": 54, "magnetic_order": "none"}, "notes_on_the_results": {"notes": ["Within 1.5 eV of the Fermi level the density of states, per eV and atom and averaged over about 0.1 eV, is highest (0.71) at −0.95 eV. It stays above half of that from −2.08 to +1.38 eV, which reaches beyond those 1.5 eV. Within 1.5 eV of the Fermi level it is lowest (0.34) at +1.45 eV.", "The remaining notes are on the crystal's structure and ground state.", "Another structure of this formula, one from Alexandria in space group Cm, lies 40 meV per atom below the crystal."]}, "run_times": {"this_property": ["Our DFT code, r²SCAN single point with density of states, 2 runs (6 atoms, 320 k-points, 1,792-point k-mesh for the density of states): 18 to 36 s each on 16 vCPUs.", "Of these, the runs added for the analysis of the shells (methods run: r²SCAN) used 9.6 vCPU-minutes.", "Of these, the runs added for the analysis of the Fermi level (methods run: r²SCAN) used 4.8 vCPU-minutes.", "A calculation may also rest on runs that weren't added for it."]}}